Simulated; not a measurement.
{"formula": "ZnSiP2", "space_group": "I-42d", "property": "point defect", "of": {"defect": "interstitial Si"}, "method": {"name": "r²SCAN supercell at one k-point, searched from several starting structures in PBEsol, corrected for its size, and set against HSE06's band edges", "program": "VASP 6.6.1, with our DFT code for the band edges and the permittivity, and pydefect 0.10.1 for the correction", "known_error": "This sort of defect wasn't checked systematically, but donors' levels deeper than 0.1 eV were 0.4 eV from measured ones on average, and anion vacancies' 0.6 eV; formation energies were 0.5 eV off for Schottky and Frenkel pairs, nearly all in halides, and a like calculation of neutral oxygen vacancies was 0.8 eV off."}, "notes": ["Charges from +4 to −2 were calculated, in a supercell of 48 atoms whose images lie 10.0 Å apart. There, at one mean-value k-point, away from Γ, VASP relaxed 48 defect structures with PBEsol, and then, with r²SCAN, the best at each charge that the defect held. A relaxation stops, often at its first step in the second functional, once it is predicted to gain under 4 meV more in the first or 8 meV in the second, and that gain is counted. One that runs out of steps may have up to 50 meV left. The size correction (after Kumagai and Oba) uses a static permittivity of 11.2 to 11.3 by axis.", "The remaining notes are on the crystal's structure and ground state.", "The gap in r²SCAN is typically 20 to 30% too narrow, by our tests."], "structure": {"cell": {"a": 5.378, "c": 10.466}, "sites": [["Zn", "4a", 0, 0, 0], ["Si", "4b", 0, 0, 0.5], ["P", "8d", 0.2668, 0.25, 0.125]], "relaxed_in": "r²SCAN", "starting_structure": "a calculated one from the Open Quantum Materials Database"}, "values": {"host_band_gap_eV": 1.99, "stable_charges": [4, 3, 2, 0, -1], "transition_levels": [{"charges": "+4/+3", "above_valence_band_eV": 0.13, "below_conduction_band_eV": 1.85}, {"charges": "+3/+2", "above_valence_band_eV": 0.27, "below_conduction_band_eV": 1.72}, {"charges": "+2/0", "above_valence_band_eV": 1.08, "below_conduction_band_eV": 0.91}, {"charges": "0/-1", "above_valence_band_eV": 1.79, "below_conduction_band_eV": 0.19}], "formation_energy_with_fermi_level_at_valence_band_top_eV": {"+4": 1.95, "+3": 2.08, "+2": 2.35, "+1": 3.54, "0": 4.51, "-1": 6.31, "-2": 8.56}, "formation_energy_with_fermi_level_in_mid_gap_eV": 4.34, "growth_for_these_energies": {"favours_the_defect": "most", "chemical_potentials_from_elements_at_0_K_eV": {"Si": 0.0}, "in_equilibrium_with": ["elemental Si"]}, "opposite_growth": {"chemical_potentials_from_elements_at_0_K_eV": {"Si": -0.62}, "in_equilibrium_with": ["solid ZnP₂ from the Materials Project"], "adds_to_formation_energy_eV": 0.62}, "unpaired_electrons": {"+4": 0, "+3": 1, "+2": 0, "0": 0, "-1": 1}, "capture_of_a_carrier": {"charge_before": 1, "captures": "electron", "zero_phonon_line_eV": 1.01, "relaxation_energy_eV": 0.84, "mean_phonon_energy_meV": null, "huang_rhys_factor": null, "classical_barrier_to_nonradiative_capture_eV": null, "emission_peak_if_radiative_eV": null, "emission_width_at_300_K_eV": null}}, "ground_state": {"method": "r²SCAN", "program": "our DFT code", "energy_above_hull_meV_per_atom": 0, "magnetic_order": "none"}, "notes_on_the_results": {"notes": ["Aligned by the mean electrostatic potential, HSE06's valence-band top lies 0.33 eV below r²SCAN's, and its conduction-band bottom 0.10 eV above r²SCAN's, whose gap is 1.57 eV with the supercell's settings. Unless it is said below, a deep level stays put while those edges move, so its depth changes by that edge's shift.", "The level (+2/0) takes more than one electron at once (negative U), and there the charge +1 lies 0.11 eV higher.", "At a charge of +2, it has 5 P at 2.41 to 2.77 Å, 2 Zn at 2.43 to 2.47 Å and 2 Si at 2.61 Å. At a charge of +3, with one unpaired electron and 73% of the atoms' spin on one Zn, two Si and two P, it has 4 P at 2.29 to 2.33 Å and 1 Zn at 2.56 Å, and one Zn atom has moved 2.6 Å away from it. At a charge of +4, it has 4 P at 2.27 to 2.33 Å, and one Zn atom has moved 3.0 Å away from it. At a charge of 0, it has 1 P at 2.13 Å and 2 Si at 2.30 Å, and one P atom has moved 2.0 Å away from it. At a charge of −1, with one unpaired electron and 65% of the atoms' spin on two P, one Zn and one Si, it has 2 Si at 2.29 Å, 1 P at 2.32 Å and 2 Zn at 2.41 to 2.47 Å, and one P atom has moved 2.2 Å away from it.", "At a charge of −2 it or the atoms near it can rearrange, but the best such structure that was found misses being stable by 0.27 eV where it comes nearest: it has 1 P at 2.21 Å, 2 Si at 2.27 Å and 1 Zn at 2.43 Å, and one P atom has moved 1.8 Å away from it.", "At a charge of +1 the defect can capture an electron from the conduction-band bottom, which frees 1.01 eV. The atoms then rearrange, by 19.9 amu^½ Å in mass-weighted distance, and give 0.84 eV to phonons, so the emission peaks at 0.17 eV. Of that relaxation, 0.03 eV is the correction for the cell's size, mostly for the ions' polarisation beyond it. The motion and its forces are only those within the cell. An atom moves by 1.5 Å or more, so that distance is too long if a like site lies nearer. By the forces that set off that motion, the phonons' mean energy is 10 meV, and so the Huang–Rhys factor is 82. That makes the band 0.22 eV wide at half its height in the cold, and 0.49 eV at 300 K. The two states' parabolas cross 0.01 eV up, which is the classical barrier to capture without light. Any error in HSE06's gap passes into these energies. This capture is at the level (+1/0), 0.97 eV above the valence-band top and 1.01 eV below the conduction-band bottom. That isn't among the levels above, since the state at a charge of +1 misses being stable by 0.11 eV where it comes nearest. In that state, with one unpaired electron and 33% of the atoms' spin on one Si, it has 4 P at 2.29 to 2.77 Å, 2 Zn at 2.41 Å and 2 Si at 2.62 to 2.65 Å. One pair of parabolas doesn't describe so long a move, so the phonons' energy, the Huang–Rhys factor and the barrier can't be trusted. By these energies so much of what the capture frees goes to phonons that it would hardly give light, so its peak and width are only for information. In our tests in GaN, this method's emission peaks were 0.15 to 0.9 eV too low.", "That near the valence-band top, and at so high a charge, (+4/+3) and (+3/+2) may not lie in the gap at all, given the error of the correction for the cell's size. At charges of +4, +2, 0 and −2, 15 of the structures began with this Si exchanged with a nearby Zn. Low-lying results were relaxed at neighbouring charges too. The promising ones were relaxed with r²SCAN too, and were to count only where they lay over 0.05 eV below the best other structure. In VASP's runs with r²SCAN, those led to a lower structure than the rest of the search did, by 0.83 eV at +4 and 0.43 eV at +3. At +4 and +3 this Si has taken the place of one Zn, and lies 0.04 Å from that site. So the defect is there really Si on Zn's site, with an interstitial Zn 2.56 to 3.02 Å away. At +4 that Zn has 4 P at 2.29 to 2.49 Å and 2 Zn at 2.59 Å. No barrier between the forms was calculated, so a higher one may persist, with other levels. Not every stable charge has that form, and a level between two forms holds only in equilibrium, since the atoms have to change places. At +2 a structure with this Si on Zn's site and one with it as an ordinary interstitial are about equally low, so which of them the defect takes is uncertain. Once this Si has the site of one Zn, and that atom lies about 4.1 Å away or more, the two are taken as separate defects, and aren't counted here. Those may together cost less.", "Where this defect's charge is +4 or −2, an atom has left its site, or a carrier lies some way off, so the defect has no clear centre. The size correction's point charge is then put at whichever of several places, among the defect's parts, makes the correction largest. One point charge describes so extended a defect only roughly, so those energies and their levels are less sure.", "The size correction reaches 3.5 eV, so the energy at a charge of +4 and +3 is less sure. The level (+4/+3) lies inside r²SCAN's own valence band, and would leave the gap if it moved with that edge to HSE06's. The level (+3/+2) lies inside r²SCAN's own valence band, and would leave the gap if it moved with that edge to HSE06's. The charge +3 is stable by only 0.07 eV, which is within this method's error, so it may not be stable at all. Each charge's spin was chosen in PBEsol, at a k-point that splits degenerate levels, so a higher one may be the true one. Only its likeliest places were calculated, so a lower one may have been missed. At a charge of 0 and −1 it has pushed one P so far that it may have taken that atom's site, and left that atom as the interstitial. The two may then cost less apart. Only the nearest neighbours are listed, so longer bonds may be left out."]}, "run_times": {"this_property": ["Our DFT code, r²SCAN single point (8 atoms, 75 k-points): 4 s on 4 vCPUs (AMD EPYC).", "Our DFT code, HSE06 single point with band energies (8 atoms, 75 k-points, bands at 2 k-points): 25 s on 16 vCPUs (AMD EPYC).", "Our DFT code, r²SCAN single point with band energies (8 atoms, 147 k-points, bands at 4 k-points): 4 s on 4 vCPUs (AMD EPYC).", "Our DFT code, r²SCAN DFPT Γ-point phonons, permittivity and Born charges with their ground state (8 atoms, 5×5×5 k-mesh, further k-points of its own for the field's response): 18 s on 16 vCPUs (AMD EPYC).", "pydefect, finite-size charge corrections, 49 runs: 1 to 5 s each on 4 vCPUs, summing to 2.1 min.", "Its runs, timed or not, include those on the perfect crystal, and any on an element, but not those behind its hull of competing phases."]}}